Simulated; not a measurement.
{"formula": "SrGeO3", "space_group": "Pm-3m", "property": "the electronic and static permittivities, Born charges and optical vibrations at Γ", "method": {"name": "the dielectric response, starting from the crystal as relaxed in r²SCANh", "program": "our DFT code", "run_in": "r²SCANh", "as_run": ["Our DFT code calculated the response to a field and the vibrations at Γ by perturbation theory in r²SCANh, for the relaxed crystal."], "by_quantity": ["birefringence: r²SCANh, of the electrons alone, at long wavelengths; in size", "refractive index: r²SCANh, of the electrons alone, at long wavelengths"], "in_general": "Perturbation theory gives the electronic permittivity and, except in most magnets, the Born charges. Where it can't take the ground state's functional, another stands in. Harmonic vibrations give the ions' part. Against measurements, r²SCAN's electronic permittivity was typically 5% off (HSE06's 2%), at worst 31% high or 66% low, and the top frequency 3%. Across 120 crystals, r²SCAN's static permittivity was typically 4% off below 20, and 21% above. Our DFT code gives the electrons' response and force constants. A repeat uses VASP. Our own scripts take slopes where runs give only forces or Berry phases, impose symmetry and sum rules, find the modes, and apply Gonze and Lee's formulas."}, "notes": ["Our DFT code calculated the response to a field and the vibrations at Γ by perturbation theory in r²SCANh, for the relaxed crystal."], "structure": {"cell": {"a": 3.79}, "sites": [["Sr", "1a", 0, 0, 0], ["Ge", "1b", 0.5, 0.5, 0.5], ["O", "3c", 0, 0.5, 0.5]], "relaxed_in": "r²SCANh", "starting_structure": "a measured one from the Crystallography Open Database"}, "values": {"electronic_permittivity": 3.99, "static_permittivity": 19.2, "refractive_index": 1.997, "birefringence": 0, "lowest_optical_vibration_at_Γ_in_cm⁻¹": 185, "highest_vibration_at_Γ_without_the_longitudinal_shift_in_cm⁻¹": 633, "highest_vibration_at_Γ_with_the_longitudinal_shift_in_cm⁻¹": 764}, "notes_on_the_results": {"notes": ["Electronic permittivity ε∞, with the ions held: 3.99. Well below the gap and above the vibrations, the mean gives a refractive index of 1.997.", "Born charges in e, as means over directions: Sr +2.55, Ge +4.53, O −2.36 (principal values −3.51, −1.79 and −1.79).", "Static permittivity, with the ions free and the cell held: 19.2. Of the 15.2 that the ions add to the mean, 11.4 comes from the vibration at 283 cm⁻¹ (kinetic energy 64% O and 36% Ge) and 2.89 from that at 185 cm⁻¹ (58% Sr, 27% Ge and 15% O). The polar vibrations' mean frequency, weighted by what each adds and taken over inverse squares, is 258 cm⁻¹.", "Optical vibrations at Γ, without the longitudinal shift, in cm⁻¹: 185* (×3), 283* (×3), 305 (×3), 633* (×3). Those marked * are infrared-active. The lowest one's kinetic energy is 58% Sr, 27% Ge and 15% O, and the highest one's 97% O. With the field that a long polar wave brings, the highest frequency in any direction is 764 cm⁻¹, and that vibration's kinetic energy is 86% O and 13% Ge."]}, "run_times": {"this_calculation": ["Our DFT code, r²SCANh DFPT Γ-point phonons with their ground state (5 atoms, 256 k-points): 2.8 min on 16 vCPUs (AMD EPYC).", "Our DFT code, r²SCANh single point (5 atoms, 5×5×5 k-mesh): 5 s on 16 vCPUs (Intel Xeon).", "Our DFT code, r²SCANh DFPT permittivity and Born charges with their ground state, 2 runs (5 atoms): 25 s (5×5×5 k-mesh) and 30 s (500 k-points) on 16 vCPUs.", "Together these used 61 vCPU-minutes."]}}